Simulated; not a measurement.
{"formula": "Ba4CoRe2O12", "space_group": "R-3m", "property": "magnetic ground state among collinear orders", "method": {"name": "r²SCAN+U (U = 2.3 eV on Co)", "program": "dft", "known_error": "On oxides and halides with a U in our tests, it told rightly whether a magnet has a net moment or is an antiferromagnet in 158 of 184, missed measured ordered moments by 0.3 μB on average, and gave an order to 10 of 11 that really have none. Its competing phases and elements may have used one too. Put on one zero, their energies agreed within 0.13 meV per atom in nine of ten, but about one magnetic run in fifty ended in another state."}, "notes": ["The moments are spins alone, and a site's is that within a sphere whose radius is about 0.4 of its atom's shortest bond.", "A label such as O2 counts that element's sites, in the structure's order.", "The values with spin–orbit coupling rest on a further run, with no atom moved and the spins started along c. All the others leave it out.", "In our tests on oxides, the gap in r²SCAN with a U missed measured ones by 0.5 eV on average, and was about as often too wide as too narrow."], "caution": "Some of these results are doubtful; see the notes after them.", "values": {"magnetic_order": "ferromagnetic", "kind_of_order_is_decided_in_this_method": false, "net_moment_μB_per_formula_unit": 3.0, "magnetisation_T": 0.13, "site_moments_μB": {"Co": 2.65, "O2": 0.03}, "with_spin_orbit": {"sizes_of_spin_moments_μB": {"Co": 2.65}, "net_spin_moment_μB_per_formula_unit": 3.0}, "without_it_on_the_same_k_points": {"sizes_of_spin_moments_μB": {"Co": 2.65}, "net_spin_moment_μB_per_formula_unit": 3.0}}, "measured": ["Measured: saturation moment per atom 0.08421 μB (powder, 1.8 K, SQUID saturation magnetization)."], "structure": {"cell": {"a": 5.715, "c": 27.807}, "sites": [["Ba", "6c", 0, 0, 0.131], ["Ba", "6c", 0, 0, 0.2919], ["Co", "3a", 0, 0, 0], ["Re", "6c", 0, 0, 0.4192], ["O", "18h", 0.1562, 0.8438, 0.4541], ["O", "18h", 0.1567, 0.8433, 0.6229]], "relaxed_in": "r²SCAN+U (U = 2.3 eV on Co)", "starting_structure": "a calculated one from the Materials Project"}, "ground_state": {"method": "r²SCAN+U", "program": "dft", "energy_above_hull_meV_per_atom": 0}, "notes_on_the_results": {"notes": ["The lowest orders that were compared lie within 1 meV per magnetic atom of each other, so in this method the crystal would order only below about 10 K, if at all, unless other pairs of spins couple more strongly.", "The magnetic order is undecided, since the lowest states are too close to rank with confidence. One of them has opposed spins and no net moment, and the values are for another.", "This is the lowest state found from five collinear starts. With the full k-points, and relaxed only where that promised a gain, the best other state, in which the share of Co–Co pairs that are opposed is 2/3 at 5.71 Å and 2/3 at 9.84 Å, lies within 0.1 meV per Co of it. The gap depends on the order: in r²SCAN+U and on the same k-points, another state, with opposed spins and no net moment, has a gap that is 0.11 eV wider.", "The electrons with a U may settle in several states, and this is the lowest that a search found in this cell."]}}